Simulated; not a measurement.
{"formula": "Au4InSnSb2", "space_group": "I4/mmm", "property": "Bader charges", "method": {"name": "r²SCAN, with Bader's analysis of the density", "program": "our DFT code", "known_error": "In our tests on over 100 crystals, our DFT code's and VASP's mean charges of an element differed by 0.01 e in the median, and by about 0.3 e at most, in perchlorates, where our DFT code's match a calculation with all the electrons."}, "notes": ["Sites are numbered by element in the order of the structure's list, and are given only where an element's atoms differ by 0.05 e or more.", "A Bader charge is not an oxidation state: in a salt it's usually smaller, and in an alloy it also counts how the atoms share the space.", "Our own script averages the atoms' charges, and gives any maximum of the density on a bond between two like atoms of a non-metal or metalloid to those atoms.", "Electrons between the atoms, as in an electride, count as an atom's unless the density has a maximum there.", "The values leave out spin–orbit coupling."], "structure": {"cell": {"a": 5.676, "c": 11.46}, "sites": [["Au", "4c", 0, 0.5, 0], ["Au", "4e", 0, 0, 0.2492], ["In", "2a", 0, 0, 0], ["Sn", "2b", 0, 0, 0.5], ["Sb", "4d", 0, 0.5, 0.25]], "relaxed_in": "r²SCAN", "starting_structure": "a calculated one from the Alexandria database"}, "values": {"mean_charges_e": {"Au": -0.66, "In": 0.78, "Sn": 0.79, "Sb": 0.54}, "charges_of_unlike_sites_e": {"Au1": -0.71, "Au2": -0.62}, "mean_basin_volumes_Å3": {"Au": 24.9, "In": 19.1, "Sn": 20.6, "Sb": 22.5}}, "ground_state": {"method": "r²SCAN", "program": "our DFT code", "energy_above_hull_meV_per_atom": 39, "magnetic_order": "none"}, "notes_on_the_results": {"notes": ["The remaining notes are on the crystal's structure and ground state.", "The crystal's relaxation began in space group Fmmm with 8 atoms in the primitive cell, and ended within 0.03 Å of the higher symmetry of space group I4/mmm."]}, "run_times": {"this_property": ["Our DFT code, r²SCAN single point with Bader charges (8 atoms, 432 k-points): 27 s on 4 vCPUs (AMD EPYC)."]}}